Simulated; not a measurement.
{"formula": "Ge2Sb2Te5", "space_group": "P-3m1", "property": "point defect", "of": {"defect": "Te vacancy", "site": ["Te", "2d", "1/3", "2/3", 0.4126]}, "method": {"name": "DD-RSH-CAM supercell at one k-point, with the atoms held where r²SCAN+rVV10 left them after a search in PBEsol, and corrected for its size", "program": "VASP 6.6.1, with our DFT code for the band gap and the permittivities, and pydefect 0.10.1 for the correction", "known_error": "Seven anion vacancies' levels were 0.2 eV from measured ones on average."}, "notes": ["Those differ slightly, which adds to the error of any difference between the runs, and can by itself fail a check.", "The remaining notes are on the crystal's structure and ground state.", "A crystal with this formula and space group has been made, but this one began from another, predicted structure, and needn't have the same arrangement of atoms.", "Without spin–orbit coupling, a narrow gap in r²SCAN+rVV10 of a compound of Sb, Te, Hg or Tl can be too wide as well as too narrow.", "With spin–orbit coupling a gap in r²SCAN+rVV10 is usually too narrow, so it needn't be nearer the real one than the gap without."], "caution": "Some of these results are doubtful; see the notes after them.", "values": {"host_band_gap_eV": 0.38, "stable_charges": null, "transition_levels": [{"charges": "+2/0", "above_valence_band_eV": null, "below_conduction_band_eV": null}]}, "structure": {"cell": {"a": 4.246, "c": 17.214}, "sites": [["Ge", "2d", "1/3", "2/3", 0.0993], ["Sb", "2c", 0, 0, 0.3134], ["Te", "1a", 0, 0, 0], ["Te", "2d", "1/3", "2/3", 0.4126], ["Te", "2d", "1/3", "2/3", 0.8038]], "relaxed_in": "r²SCAN+rVV10", "starting_structure": "a calculated one from the Materials Project"}, "ground_state": {"method": "r²SCAN+rVV10", "program": "our DFT code", "energy_above_hull_meV_per_atom": 17, "magnetic_order": "none"}, "notes_on_the_results": {"notes": ["Charges from +2 to 0 were calculated, in a supercell of 63 atoms whose images lie 11.2 Å apart. There, at one mean-value k-point, away from Γ, VASP relaxed nine defect structures with PBEsol, and then, with r²SCAN+rVV10, the best at each charge that the defect held. A relaxation stops, often at its first step in the second functional, once it is predicted to gain under 4 meV more in the first or 8 meV in the second, and that gain is counted. One that runs out of steps may have up to 50 meV left. The size correction (after Kumagai and Oba) uses a static permittivity taken as 56 to over 200 by axis. In our DFT code's perturbation theory with r²SCAN a polar vibration is imaginary, at 57i cm⁻¹, perhaps only for want of k-points, and that vibration is taken as real and very soft. That functional gives this crystal a direct gap of only 0.31 eV, so the permittivity is a rough one, from a coarse k-mesh that avoids the points of high symmetry. Of three sites it is on the one that is lowest at a charge of +2, by 0.26 and 0.34 eV in PBEsol. Its other charges were started only there, and on another site its levels may differ.", "VASP then ran DD-RSH-CAM on three of the defect's structures and on the perfect cell, with the atoms held. Those are the states that were stable in r²SCAN or might become so, and the hybrid hasn't tested any other charge. The valence-band top is the perfect cell's highest level, moved by r²SCAN's step from its k-point to the true top, and the gap of 0.4 eV is DD-RSH-CAM's by our DFT code. Spin–orbit coupling is left out, and may narrow that gap by up to a few tenths of an eV. DD-RSH-CAM's share of exact exchange falls from 100% at short range to 2% at long range, which is the inverse of the crystal's electronic permittivity, and is half way between at 0.4 Å.", "As the Fermi level rises through the gap, the defect's charge seems to go from +2 to 0. (+2/0) isn't settled: at a charge of +1, not every starting structure settled in the search for a distortion that traps its electron. Whatever that state's energy, the charges +2 and 0 cross 0.09 eV above the valence-band top and 0.28 eV below the conduction-band bottom. The charge of 0 may not be stable at all, since the state at a charge of +1 may lie lower. No negative state was found to be stable in the gap.", "Counting from the valence-band top, the study from r²SCAN+rVV10's energies, in HSE06's gap of 0.5 eV, has (+2/0) at 0.10 eV. That puts (+2/0) 0.43 eV below HSE06's conduction-band bottom.", "At a charge of +2, its 3 nearest Sb (at first 2.99 Å away) move about 0.1 Å outwards. At a charge of 0, its 3 nearest Sb (at first 2.99 Å away) move by up to 0.1 Å outwards and 0.4 Å inwards.", "No run was made at a negative charge, since the search stops where PBEsol shows no level of the defect's own for more electrons, so such a state isn't ruled out. Not every starting structure settled in the search for a distortion that traps an electron at a charge of +2, so a lower state at a charge of +1 may have been missed.", "These further numbers aren't settled. By DD-RSH-CAM's own states, at +2, +1 and 0, (+2/+1) lies 0.02 eV inside the conduction band."]}, "run_times": {"this_property": ["Our DFT code, r²SCAN DFPT permittivity and Born charges with their ground state (9 atoms, 225 k-points, 1,024-point k-mesh for the field's response in a reduced basis): 6.1 min on 16 vCPUs (AMD EPYC).", "Our DFT code, r²SCAN DFPT permittivity and Born charges with their ground state (9 atoms, 36 k-points): 7.2 min on 4 vCPUs (AMD EPYC).", "Our DFT code, r²SCAN DFPT permittivity and Born charges with their ground state (9 atoms, 784 k-points, 1,936-point k-mesh for the density and further k-points of its own for the field's response): 2.5 min on 16 vCPUs (AMD EPYC).", "Our DFT code, RPA@r²SCAN dielectric matrix at one q-point with its ground state (9 atoms, 4 k-points, 1,121 empty bands, 150 eV screening cutoff): 20 s on 16 vCPUs (AMD EPYC).", "Our DFT code, DD-RSH-CAM single point (9 atoms, 98 k-points): 80 s on 16 vCPUs (AMD EPYC).", "Our DFT code, DD-RSH-CAM's screened stand-in single point with band energies, 4 runs (9 atoms, 98 k-points): from 2.3 min (bands at 4 k-points) to 3.3 min (bands at 9 k-points) on 16 vCPUs (AMD EPYC), summing to 11 min.", "Our DFT code, r²SCAN single point, 2 runs (9 atoms): 8 s (36 k-points) and 10 s (225 k-points) on 4 vCPUs (AMD EPYC).", "Our DFT code, r²SCAN single point with band energies (9 atoms, 144 k-points, bands at 95 k-points): 9 s on 16 vCPUs (AMD EPYC).", "Our DFT code, r²SCAN single point with band energies, 5 runs (9 atoms): from 9 s (144 k-points, bands at 15 k-points) to 13 s (144 k-points, bands at 60 k-points) on 4 vCPUs (AMD EPYC), summing to 49 s.", "Our DFT code, HSE06 single point with band energies (9 atoms, 98 k-points, bands at 6 k-points): 2.6 min on 16 vCPUs (AMD EPYC).", "Our DFT code, r²SCAN DFPT Γ-point phonons with their ground state (9 atoms, 36 k-points): 3.6 min on 16 vCPUs (AMD EPYC).", "pydefect, finite-size charge corrections, 10 runs: 2 to 4 s each on 4 vCPUs, summing to 29 s.", "Its runs, timed or not, include those on the perfect crystal, and the semilocal search for the defect's structures."]}}